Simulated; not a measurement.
{"formula": "Ti2Ta3Si4", "space_group": "P2_1/c", "property": "relaxed structure and formation energy", "method": {"name": "r²SCAN", "program": "dft", "known_error": "On alloys and other crystals with few anions or none in our tests, it missed measured formation enthalpies by 0.05 eV per atom and volumes by 1.5% on average. Its competing phases and elements may have used any of our builds. Put on one zero, their energies agreed within 0.13 meV per atom in nine of ten, but about one magnetic run in fifty ended in another state."}, "notes": ["A learned potential took the relaxation's first steps, and DFT finished it. No distortion of lower symmetry was looked for, except any that an order of spins or orbitals brings, so the crystal may be unstable against one.", "The values with spin–orbit coupling rest on a further run, with no atom moved. All the others leave it out.", "The hull is built from a list of measured and predicted phases of these elements, in the same method. Most of those were relaxed by a learned potential and then loosely by DFT, which in a few left the potential's cell as it was.", "In our tests the cohesive energies of 22 transition metals missed by 0.4 eV per atom on average, and a compound carries its elements' errors in proportion.", "The states at the Fermi level are averaged over about 0.1 eV.", "A label such as Ta1 counts that element's sites, in the structure's order.", "The formation energy is relative to ω-Ti (lower in r²SCAN than its usual form), bcc Ta and diamond Si.", "Our list of phases has no other structure of this formula, so none was compared."], "structure": {"cell": {"a": 6.729, "b": 6.756, "c": 6.54, "beta": 109.35}, "sites": [["Ti", "4e", 0.3159, 0.1702, 0.4431], ["Ta", "2a", 0, 0, 0], ["Ta", "4e", 0.2491, 0.6816, 0.2555], ["Si", "4e", 0.0218, 0.1283, 0.631], ["Si", "4e", 0.4252, 0.5278, 0.649]], "relaxed_in": "r²SCAN", "before_relaxation": {"source": "a guess, made by putting other elements into a known structure and scaling its cell", "space_group": "P2_1/c", "cell": {"a": 6.737, "b": 6.731, "c": 6.573, "beta": 109.4}, "sites": [["Ti", "4e", 0.3129, 0.1696, 0.4406], ["Ta", "2a", 0, 0, 0], ["Ta", "4e", 0.2495, 0.6771, 0.2543], ["Si", "4e", 0.0121, 0.127, 0.6303], ["Si", "4e", 0.4234, 0.5331, 0.6449]]}}, "values": {"formation_energy_eV_per_atom": -0.692, "energy_above_hull_meV_per_atom": 23, "cohesive_energy_eV_per_atom": 6.46, "band_gap_eV": 0.0, "states_at_fermi_level_per_eV_per_atom": 0.36, "unenhanced_sommerfeld_coefficient_mJ_per_K2_per_mol_of_atoms": 0.84, "density_g_per_cm3": 8.89, "volume_Å3_per_atom": 15.59, "magnetic_order": "none", "formation_energy_with_spin_orbit_eV_per_atom": -0.694, "band_gap_with_spin_orbit_eV": 0.0, "states_at_fermi_level_with_spin_orbit_per_eV_per_atom": 0.36, "dimensions_of_bonding": 3, "is_polar": false, "nearest_neighbours_Å": {"Si–Si": 2.39, "Ta–Si": 2.51, "Ti–Si": 2.64}, "neighbours": {"Ti": "7 Si at 2.64 to 2.96 Å, 8 Ta at 3.10 to 3.64 Å and 3 Ti (1 at 3.28 and 2 at 3.44 Å)", "Ta1": "6 Si (2 at 2.61, 2 at 2.64 and 2 at 2.71 Å), 4 Ta (2 at 2.89 and 2 at 2.94 Å) and 4 Ti at 3.19 Å", "Ta2": "6 Si at 2.51 to 2.66 Å, 4 Ta (1 at 2.89, 1 at 2.94 and 2 at 3.40 Å) and 6 Ti at 3.10 to 3.64 Å", "Si1": "1 Si at 2.39 Å, 5 Ta at 2.53 to 2.64 Å and 3 Ti (1 at 2.67, 1 at 2.69 and 1 at 2.96 Å)", "Si2": "1 Si at 2.50 Å, 4 Ta (2 at 2.51, 1 at 2.66 and 1 at 2.71 Å) and 4 Ti at 2.64 to 2.87 Å"}, "lowest_mixture_of_other_formulas": [{"formula": "Ta5Si3", "space_group": "I4/mcm", "share_of_atoms": 0.508, "formation_energy_eV_per_atom": -0.669, "structure_is_from": "the Materials Project"}, {"formula": "TiSi", "space_group": "Pnma", "share_of_atoms": 0.444, "formation_energy_eV_per_atom": -0.796, "structure_is_from": "the Materials Project"}, {"formula": "TaSi2", "space_group": "P6_422", "share_of_atoms": 0.048, "formation_energy_eV_per_atom": -0.46, "structure_is_from": "the Materials Project"}], "energy_above_that_mixture_meV_per_atom": 23}, "notes_on_the_results": {"notes": ["No lower state came from starting with parallel or opposed spins."]}, "run_times": {"relaxation_and_ground_state": ["The learned potential PET-MAD, first guess at the structure, which DFT may not use (18 atoms): 12 s on 4 vCPUs (AMD EPYC).", "r²SCAN single point (18 atoms, 36 k-points, spin-polarised): 34 s on 4 vCPUs (Intel Xeon).", "r²SCAN single point, 11 runs: from 9 s (18 atoms, 126 k-points, light settings) to 40 s (36 atoms, 72 k-points, spin-polarised, light settings) on 16 vCPUs (Intel Xeon), summing to 4.3 min.", "r²SCAN relaxation (18 atoms, 150 k-points, 5 steps): 22 s on 16 vCPUs (Intel Xeon).", "r²SCAN single point with band energies (18 atoms, 150 k-points, bands at 246 k-points): 12 s on 16 vCPUs (AMD EPYC).", "r²SCAN single point with density of states (18 atoms, 72 k-points, 576-point k-mesh for the density of states): 24 s on 16 vCPUs (Intel Xeon).", "r²SCAN+SOC single point with density of states (18 atoms, 72 k-points, 576-point k-mesh for the density of states): 30 s on 16 vCPUs (AMD EPYC).", "Together these used 96 vCPU-minutes."]}}